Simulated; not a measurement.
{"formula": "Sr3Al2SnSi", "space_group": "Imm2", "property": "Mössbauer parameters", "of": {"nucleus": "119Sn"}, "method": {"name": "r²SCAN", "program": "dft", "known_error": "In our tests its isomer shifts missed 27 measured ones by 0.12 mm/s on average, and its splittings were typically a quarter off, and too large for tin(II)."}, "notes": ["The parameters are for atoms at rest. Velocities are for the γ ray of 23.87 keV. The splitting has the sign of eQVzz, for the excited level's tabulated quadrupole moment Q of −132 mb (Stone, IAEA, INDC(NDS)-0833, 2021).", "The isomer shift is against CaSnO₃ or SnO₂, from the density at the nucleus by a straight line that is fitted to the measured shifts of 27 sites. How well it ranks similar crystals hasn't been tested.", "Spin–orbit coupling is left out, which can move the gradients at and beside Sn. In our tests it moved some heavy elements' by next to nothing, and Bi's in Bi₂Se₃ by over half."], "structure": {"cell": {"a": 4.348, "b": 4.925, "c": 19.573}, "sites": [["Sr", "2a", 0, 0, 0], ["Sr", "2a", 0, 0, 0.3679], ["Sr", "2b", 0, 0.5, 0.6783], ["Al", "2b", 0, 0.5, 0.1125], ["Al", "2b", 0, 0.5, 0.2424], ["Sn", "2a", 0, 0, 0.8226], ["Si", "2a", 0, 0, 0.5431]], "relaxed_in": "r²SCAN", "starting_structure": "a calculated one from the Open Quantum Materials Database"}, "values": {"sites": {"Sn": {"isomer_shift_mm_per_s": 1.81, "quadrupole_splitting_mm_per_s": 0.29, "Vzz_1e21_V_per_m2": -3.4, "asymmetry": 0.41, "Vzz_axis": "along b"}}}, "ground_state": {"method": "r²SCAN", "program": "dft", "energy_above_hull_meV_per_atom": 15, "magnetic_order": "none"}, "notes_on_the_results": {"notes": ["By Löwdin's projections, Sn's valence shell holds 1.24 s and 3.17 p electrons, of which the p orbital along the axis of Vzz holds 1.15 electrons, and the two across it 1.01 each on average. These counts move charge from anions to cations, so they compare only between sites with like neighbours, and to about 0.03 electron. In our tests an imbalance of under 0.2 electron followed the gradient poorly. In a few test crystals an s electron was worth about +3.6 mm/s of shift, and a p electron −0.4."]}, "run_times": {"this_property": ["r²SCAN single point with electric field gradients, 2 runs (7 atoms): 11 s (1,125 k-points) and 19 s (2,160 k-points) on 16 vCPUs (AMD EPYC).", "r²SCAN single point (7 atoms, 480 k-points): 36 s on 4 vCPUs (AMD EPYC).", "Together these used 10 vCPU-minutes."]}}